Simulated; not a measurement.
{"formula": "Sr2MnPdO6", "space_group": "R-3m", "property": "band gap", "method": {"name": "HSE06, without phonons or spin–orbit coupling", "program": "dft", "known_error": "In our tests on 44 magnetic insulators of 3d metals, HSE06 missed the measured gap, mostly an edge of absorption, by 0.7 eV on average, and was usually too wide."}, "notes": ["Whether the gap is direct is judged in the zone of the magnetic cell, which is twice as large as the crystal's primitive cell and folds its bands.", "The remaining notes are on the crystal's structure and ground state.", "r²SCAN+U can choose the wrong magnetic order, or give one to a crystal that really has none."], "structure": {"cell": {"a": 5.517, "c": 28.199}, "sites": [["Sr", "6c", 0, 0, 0.1193], ["Sr", "6c", 0, 0, 0.2922], ["Mn", "3a", 0, 0, 0], ["Mn", "3b", 0, 0, 0.5], ["Pd", "6c", 0, 0, 0.411], ["O", "18h", 0.1588, 0.8412, 0.0395], ["O", "18h", 0.1554, 0.8446, 0.4576]], "relaxed_in": "r²SCAN+U (U = 1.7 eV on Mn)", "starting_structure": "a calculated one from the Alexandria database"}, "values": {"band_gap_eV": 2.01, "gap_type": "indirect, but nearly direct", "least_direct_gap_eV": 2.03, "sizes_of_the_largest_moments_within_atomic_spheres_μB": {"Mn": 2.61}}, "ground_state": {"method": "r²SCAN+U", "program": "dft", "energy_above_hull_meV_per_atom": 58, "band_gap_eV": 0.82, "magnetic_order": "antiferromagnetic"}, "run_times": {"this_property": ["HSE06 single point with band energies (40 atoms, 18 k-points, bands at 8 k-points, spin-polarised): 1.9 min on 32 vCPUs (AMD EPYC)."]}}